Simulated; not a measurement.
{"material": "amorphous SiO₂/largely crystalline HfO₂ with an oxide layer of 75% Nb and 25% Ga", "family": "dipole layers between amorphous silica and largely crystalline hafnia", "design": {"dopant": "Ga", "codopant": "Nb", "share": 75}, "added_cations_1e14_per_cm2": {"Ga": 1.81, "Nb": 5.44}, "method": "Learned potentials made this structure. NEP89 quenched the two films, and PET-MAD relaxed them, and then, with every mass set to 25 u, melted the middle of the stack at 5000 K, held it at 3200 K for 4.5 ps, cooled it to 1400 K in 9 ps and then to 100 K, and relaxed it. r²SCAN at 500 eV (PAW, Γ point, dipole correction) then relaxed it for up to 12 steps, towards 0.12 eV/Å. Atoms tagged 0 stayed where the potentials put them, and those tagged 2 moved as one body. The undoped stacks' and crystalline oxides' values were calculated beforehand in the DFT code, with the same PAW files. A threshold shift is the vacuum step of a blank, which is the same stack with a layer of HfO₂, less this stack's.", "check_against_measurements": "This method missed its check: for six elements, differences between mean shifts were 0.32 V off, where 0.25 was allowed and predicting no change gives 0.44. That supports a large change's direction, and not its size. The other quantities are unchecked. No measured shift was compared for Ga. No measured shift was compared for Nb.", "limits": "There is no silicon channel, gate metal or fixed charge, and the layer was put at the interface by hand. The potentials have no explicit long-range electrostatics. PET-MAD's energies favour large dipoles more than r²SCAN's do, so it probably exaggerates differences between layers. The slab's free faces can set its gap. The melt's height is fixed by an assumed volume for each oxide, which the added thickness mostly repeats.", "note": "This is one small glass. Its step scatters from glass to glass by 0.6 to 1.2 V, depending on the layer, so only the mean of many is a prediction. A state's shares are as the DFT code divides it among the atoms, and another division would give other shares.", "zero_of_the_shifts": "The blank only adds HfO₂ to HfO₂, which should shift nothing, yet its vacuum step lies 0.26 ± 0.05 V from that of the stack with no layer, for an unknown cause. So the zero of these shifts is unsure by about that much, and those from the blank were mostly more negative than the measured ones. This layer's mean shift is negative from the blank and positive from the stack with no layer, so the calculation doesn't show which way it moves a threshold.", "threshold_shift_of_all_cells_V": {"mean": -0.053, "standard_error": 0.064, "cells": 125, "mean_from_the_stack_with_no_layer": 0.201}, "r2SCAN": {"vacuum_step_hafnia_less_silica_eV": -1.7, "slab_gap_eV": 2.838, "highest_filled_state_shares": {"Si": 0.0, "O": 0.93, "Hf": 0.06, "Nb": 0.0, "Ga": 0.0}, "lowest_empty_state_shares": {"Si": 0.0, "O": 0.3, "Hf": 0.04, "Nb": 0.66, "Ga": 0.0}, "threshold_shift_V": -0.095, "largest_force_left_eV_per_angstrom": 0.079, "dopants": {"Ga": {"effective_coordination_number": 3.96, "oxygen_bond_angstrom": 1.826, "share_of_its_oxygens_on_Si": 0.29, "share_of_its_oxygens_on_Hf": 0.29}, "Nb": {"effective_coordination_number": 4.61, "oxygen_bond_angstrom": 1.908, "share_of_its_oxygens_on_Si": 0.2, "share_of_its_oxygens_on_Hf": 0.6}}, "Si_O_Si_bridges": 44, "oxygens_on_one_Si": 8, "O_O_bonds": 0}, "structure_from_the_learned_potentials": {"cell_angstrom": [10.5, 10.5, 29.0], "elements": "Si O O Si O O Si O O O O O O O O O O O Si Si O Si O O O O Si Si O O Si O O Si Si O Si O Si Si O O O O Si Si O O O O O O O Si Si O O O Si Si Si O O Si O O O Si O O O Si O O O O Hf O O O O Hf O O O O Hf O O O O O O Hf O Hf O O Hf O O O O Hf Hf Hf Hf Hf O Hf Hf Hf Hf O Hf Hf Hf O Hf O O O O Hf O Hf O O O O O O O O O O Hf O O Hf O Hf O O O O O Nb O Nb Nb Nb O O O O O O O O O Nb Ga O O Ga O O O Nb", "tags": "00100110100011011001000010011011101100100111100001101101110010010111010111121121111211222212122221221222112121112122112211122111221212221122211211111111111111111111111111", "positions_angstrom": [[9.808, 4.388, 5.84], [6.827, 3.411, 7.634], [5.559, 4.122, 13.02], [0.954, 9.727, 6.288], [6.502, 7.398, 5.292], [4.791, 6.699, 9.768], [3.008, 4.507, 9.061], [2.878, 5.903, 8.196], [8.542, 7.478, 9.643], [0.759, 0.532, 5.302], [5.803, 4.938, 5.844], [9.678, 7.114, 7.296], [4.825, 6.686, 12.332], [4.571, 10.235, 10.805], [9.866, 4.404, 7.455], [3.356, 8.582, 8.949], [10.182, 3.91, 13.194], [4.779, 7.23, 7.129], [6.358, 0.833, 6.276], [8.619, 0.071, 10.866], [8.28, 4.0, 5.446], [10.03, 7.358, 5.732], [0.396, 3.266, 5.347], [7.738, 0.859, 7.174], [6.146, 3.976, 10.286], [0.888, 8.255, 5.606], [6.811, 3.658, 6.038], [9.794, 6.817, 10.469], [2.07, 9.714, 11.003], [4.859, 0.7, 6.992], [0.068, 4.396, 8.958], [2.568, 7.155, 11.305], [5.923, 1.828, 11.902], [3.263, 0.778, 7.426], [5.779, 3.232, 8.884], [3.332, 4.812, 10.648], [3.914, 7.117, 8.472], [10.159, 9.804, 7.31], [5.78, 0.776, 10.641], [6.037, 6.415, 6.487], [4.265, 3.652, 8.453], [5.963, 2.761, 15.511], [5.763, 1.664, 9.298], [1.576, 3.778, 8.869], [3.92, 6.293, 11.095], [0.844, 1.93, 6.152], [7.196, 6.24, 7.646], [6.655, 10.052, 5.294], [10.175, 5.834, 5.166], [9.013, 1.353, 11.831], [0.183, 5.943, 9.44], [2.39, 1.992, 6.715], [0.159, 8.013, 11.056], [3.254, 9.886, 9.922], [7.415, 8.677, 5.689], [8.861, 9.505, 12.094], [9.843, 3.69, 10.281], [3.071, 0.732, 9.026], [9.21, 0.554, 7.821], [8.287, 7.394, 8.064], [9.363, 4.215, 11.787], [6.299, 2.237, 5.431], [8.869, 8.301, 5.044], [1.58, 8.342, 11.721], [10.222, 1.77, 7.352], [7.895, 3.69, 12.125], [7.061, 10.334, 10.575], [6.352, 3.43, 11.82], [7.6, 8.695, 7.331], [9.26, 0.322, 9.42], [2.43, 9.941, 6.956], [10.006, 3.141, 14.639], [6.27, 2.386, 19.904], [4.264, 8.374, 17.86], [6.304, 5.277, 20.207], [6.247, 9.023, 23.944], [3.727, 7.143, 16.293], [2.666, 5.554, 20.209], [2.749, 9.026, 23.946], [9.744, 2.837, 19.682], [2.844, 8.133, 20.101], [9.905, 9.445, 18.158], [7.099, 10.251, 14.326], [4.494, 6.621, 21.942], [0.864, 2.368, 15.017], [0.694, 5.336, 18.352], [4.492, 2.623, 23.518], [9.745, 6.584, 23.903], [0.995, 9.345, 22.133], [2.745, 3.771, 23.956], [8.779, 2.069, 14.431], [6.243, 1.33, 23.889], [5.793, 0.154, 16.739], [2.746, 10.46, 22.413], [0.988, 1.375, 21.933], [6.247, 10.461, 22.416], [4.491, 1.37, 21.932], [2.478, 0.298, 20.313], [9.747, 10.465, 22.419], [9.747, 9.028, 23.951], [9.791, 5.672, 20.439], [4.496, 9.343, 22.127], [7.996, 1.374, 21.937], [4.497, 7.877, 23.523], [0.901, 1.62, 19.774], [8.085, 1.348, 19.746], [0.993, 2.623, 23.523], [2.552, 4.221, 18.478], [6.24, 3.772, 23.946], [0.928, 6.831, 19.802], [8.04, 6.636, 19.889], [2.202, 1.708, 16.311], [7.998, 7.877, 23.523], [6.25, 7.735, 19.58], [6.244, 5.211, 22.422], [2.744, 5.212, 22.428], [4.284, 6.929, 19.693], [0.991, 2.891, 17.844], [0.996, 7.879, 23.528], [9.744, 1.332, 23.894], [6.04, 4.858, 17.184], [4.631, 10.348, 19.285], [4.549, 5.691, 15.118], [9.746, 5.214, 22.429], [7.999, 6.623, 21.941], [2.743, 9.709, 18.59], [9.816, 0.226, 20.242], [9.405, 7.989, 19.443], [7.996, 4.097, 22.136], [8.0, 9.346, 22.13], [2.479, 2.905, 20.066], [2.746, 6.584, 23.899], [6.79, 10.388, 20.298], [2.741, 1.33, 23.884], [0.995, 4.098, 22.141], [6.249, 6.581, 23.894], [6.253, 9.501, 18.538], [1.893, 7.296, 15.706], [4.491, 4.094, 22.131], [7.994, 2.625, 23.523], [9.743, 3.774, 23.955], [4.227, 1.776, 19.808], [0.845, 0.36, 18.13], [0.992, 6.626, 21.945], [3.124, 3.574, 16.498], [9.946, 8.805, 16.214], [4.891, 8.443, 15.137], [1.014, 8.897, 15.163], [1.468, 8.501, 13.325], [5.576, 1.03, 15.194], [6.708, 8.441, 15.198], [8.882, 0.384, 13.505], [3.612, 5.962, 17.928], [3.223, 1.275, 17.999], [7.052, 6.897, 14.265], [7.951, 2.82, 18.068], [7.102, 8.207, 16.938], [1.162, 8.307, 18.374], [9.294, 5.842, 11.657], [8.298, 5.249, 18.429], [3.787, 1.215, 14.98], [6.511, 4.003, 18.734], [4.806, 4.112, 16.053], [10.443, 10.389, 14.219], [4.544, 3.575, 18.77], [5.663, 5.818, 13.616], [8.126, 10.469, 18.172], [2.157, 10.007, 16.099], [9.647, 3.971, 16.058], [9.722, 3.944, 17.968]]}, "structure_after_r2SCAN": {"cell_angstrom": [10.5, 10.5, 29.0], "elements": "Si O O Si O O Si O O O O O O O O O O O Si Si O Si O O O O Si Si O O Si O O Si Si O Si O Si Si O O O O Si Si O O O O O O O Si Si O O O Si Si Si O O Si O O O Si O O O Si O O O O Hf O O O O Hf O O O O Hf O O O O O O Hf O Hf O O Hf O O O O Hf Hf Hf Hf Hf O Hf Hf Hf Hf O Hf Hf Hf O Hf O O O O Hf O Hf O O O O O O O O O O Hf O O Hf O Hf O O O O O Nb O Nb Nb Nb O O O O O O O O O Nb Ga O O Ga O O O Nb", "tags": "00100110100011011001000010011011101100100111100001101101110010010111010111121121111211222212122221221222112121112122112211122111221212221122211211111111111111111111111111", "positions_angstrom": [[9.808, 4.388, 5.84], [6.827, 3.411, 7.634], [5.553, 4.048, 12.931], [0.954, 9.727, 6.288], [6.502, 7.398, 5.292], [4.826, 6.664, 9.73], [3.006, 4.5, 9.049], [2.878, 5.903, 8.196], [8.538, 7.45, 9.644], [0.759, 0.532, 5.302], [5.803, 4.938, 5.844], [9.678, 7.114, 7.296], [4.815, 6.664, 12.303], [4.591, 10.21, 10.794], [9.866, 4.404, 7.455], [3.393, 8.596, 8.928], [10.289, 3.852, 13.092], [4.779, 7.23, 7.129], [6.358, 0.833, 6.276], [8.649, 0.041, 10.844], [8.28, 4.0, 5.446], [10.03, 7.358, 5.732], [0.396, 3.266, 5.347], [7.738, 0.859, 7.174], [6.202, 3.921, 10.265], [0.888, 8.255, 5.606], [6.811, 3.658, 6.038], [9.799, 6.781, 10.444], [2.075, 9.704, 10.965], [4.859, 0.7, 6.992], [0.075, 4.37, 8.936], [2.601, 7.131, 11.143], [5.996, 1.751, 11.885], [3.263, 0.778, 7.426], [5.776, 3.207, 8.87], [3.353, 4.777, 10.631], [3.914, 7.117, 8.472], [10.159, 9.804, 7.31], [5.814, 0.727, 10.608], [6.037, 6.415, 6.487], [4.265, 3.652, 8.453], [6.091, 2.544, 15.241], [5.761, 1.635, 9.28], [1.584, 3.76, 8.852], [3.949, 6.256, 11.049], [0.844, 1.93, 6.152], [7.196, 6.24, 7.646], [6.655, 10.052, 5.294], [10.175, 5.834, 5.166], [9.046, 1.306, 11.813], [0.191, 5.91, 9.422], [2.39, 1.992, 6.715], [0.188, 7.975, 10.986], [3.272, 9.89, 9.904], [7.415, 8.677, 5.689], [8.961, 9.448, 12.018], [9.837, 3.653, 10.237], [3.081, 0.744, 9.026], [9.21, 0.554, 7.821], [8.287, 7.394, 8.064], [9.398, 4.175, 11.747], [6.299, 2.237, 5.431], [8.869, 8.301, 5.044], [1.618, 8.293, 11.616], [10.222, 1.77, 7.352], [7.936, 3.653, 12.13], [7.093, 10.285, 10.54], [6.409, 3.352, 11.784], [7.6, 8.695, 7.331], [9.283, 0.325, 9.408], [2.43, 9.941, 6.956], [10.188, 3.047, 14.516], [6.502, 2.266, 19.629], [4.492, 8.23, 17.635], [6.524, 5.137, 19.916], [6.48, 8.882, 23.661], [3.881, 7.042, 16.068], [2.912, 5.408, 19.946], [2.982, 8.885, 23.663], [9.974, 2.715, 19.471], [3.058, 7.98, 19.847], [10.106, 9.351, 17.993], [7.301, 10.088, 14.194], [4.727, 6.479, 21.658], [1.052, 2.269, 14.82], [0.966, 5.241, 18.087], [4.725, 2.481, 23.235], [9.978, 6.443, 23.62], [1.229, 9.204, 21.85], [2.979, 3.63, 23.672], [8.974, 1.958, 14.37], [6.476, 1.188, 23.606], [5.925, -0.002, 16.514], [2.979, 10.319, 22.129], [1.221, 1.234, 21.65], [6.481, 10.32, 22.133], [4.725, 1.229, 21.649], [2.685, 0.154, 20.033], [9.98, 10.323, 22.136], [9.98, 8.887, 23.667], [10.011, 5.487, 20.132], [4.73, 9.202, 21.844], [8.229, 1.232, 21.653], [4.73, 7.735, 23.239], [1.151, 1.501, 19.496], [8.3, 1.23, 19.472], [1.226, 2.481, 23.24], [2.799, 4.082, 18.211], [6.474, 3.63, 23.662], [1.154, 6.708, 19.541], [8.249, 6.514, 19.614], [2.368, 1.517, 16.088], [8.232, 7.736, 23.24], [6.474, 7.614, 19.353], [6.477, 5.07, 22.138], [2.977, 5.071, 22.145], [4.509, 6.798, 19.439], [1.209, 2.774, 17.644], [1.229, 7.738, 23.244], [9.977, 1.191, 23.61], [6.283, 4.645, 16.838], [4.847, 10.21, 19.045], [4.673, 5.571, 14.964], [9.979, 5.073, 22.146], [8.232, 6.482, 21.657], [2.978, 9.574, 18.316], [10.052, 0.084, 19.938], [9.649, 7.852, 19.246], [8.23, 3.956, 21.852], [8.233, 9.204, 21.847], [2.736, 2.769, 19.807], [2.979, 6.442, 23.616], [7.01, 10.267, 20.034], [2.975, 1.188, 23.6], [1.228, 3.957, 21.858], [6.482, 6.44, 23.61], [6.456, 9.366, 18.288], [2.013, 7.069, 15.535], [4.724, 3.953, 21.847], [8.227, 2.484, 23.239], [9.976, 3.632, 23.672], [4.469, 1.642, 19.537], [1.046, 0.274, 17.816], [1.225, 6.484, 21.662], [3.306, 3.388, 16.242], [10.072, 8.662, 16.055], [5.112, 8.295, 14.918], [1.167, 8.687, 15.052], [1.582, 8.342, 13.22], [5.691, 0.817, 14.938], [6.929, 8.254, 14.998], [9.077, 0.272, 13.466], [3.852, 5.822, 17.668], [3.439, 1.133, 17.746], [7.239, 6.701, 14.067], [8.208, 2.7, 17.825], [7.288, 8.014, 16.743], [1.369, 8.209, 18.143], [9.312, 5.803, 11.634], [8.484, 5.159, 18.138], [3.898, 1.002, 14.736], [6.737, 3.872, 18.425], [4.972, 3.931, 15.765], [10.671, 10.27, 14.111], [4.783, 3.406, 18.454], [5.768, 5.747, 13.466], [8.321, 10.352, 17.909], [2.402, 9.754, 15.947], [9.879, 3.897, 15.917], [9.965, 3.877, 17.817]]}, "run_times": ["melt and quench of 2 cells with the learned potential PET-MAD, 64 runs (170 atoms): 2,083 to 6,668 s each on 4 vCPUs (AMD EPYC, Intel Xeon).", "r²SCAN relaxation, 128 runs (170 atoms): 102 to 1,479 s each on 16 vCPUs (AMD EPYC, Intel Xeon).", "HSE06 single point, 4 runs (170 atoms): 487 to 857 s each on 16 vCPUs (AMD EPYC, Intel Xeon)."]}